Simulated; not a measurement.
{"formula": "Ba3InSn2O9", "space_group": "P-3m1", "property": "relaxed structure and formation energy", "method": {"name": "r²SCAN", "program": "dft", "known_error": "On oxides and halides in our tests, it missed measured formation enthalpies by 0.07 eV per atom and volumes by 1% on average. Its competing phases and elements may have used any of our builds. Put on one zero, their energies agreed within 0.13 meV per atom in nine of ten, but about one magnetic run in fifty ended in another state."}, "notes": ["A learned potential took the relaxation's first steps, and DFT finished it. No distortion of lower symmetry was looked for, except any that an order of spins or orbitals brings, so the crystal may be unstable against one.", "The values with spin–orbit coupling rest on a further run, with no atom moved and the spins started along c. All the others leave it out.", "The hull is built from a list of measured and predicted phases of these elements, in the same method. Most of those were relaxed by a learned potential and then loosely by DFT, which in a few left the potential's cell as it was.", "The states at the Fermi level are averaged over about 0.1 eV.", "A label such as Ba1 counts that element's sites, in the structure's order.", "Our list of phases has no other structure of this formula, so none was compared.", "r²SCAN can give a metal moments that are too large, or that the real one lacks, and can choose the wrong order."], "caution": "Some of these results are doubtful; see the notes after them.", "structure": {"cell": {"a": 5.895, "c": 7.253}, "sites": [["Ba", "1a", 0, 0, 0], ["Ba", "2d", "1/3", "2/3", 0.3375], ["In", "1b", 0, 0, 0.5], ["Sn", "2d", "1/3", "2/3", 0.8369], ["O", "3e", 0.5, 0, 0], ["O", "6i", 0.1705, 0.8295, 0.6725]], "relaxed_in": "r²SCAN", "before_relaxation": {"source": "a calculated one from the Alexandria database", "space_group": "P-3m1", "cell": {"a": 5.978, "c": 7.342}, "sites": [["Ba", "1a", 0, 0, 0], ["Ba", "2d", "1/3", "2/3", 0.3377], ["In", "1b", 0, 0, 0.5], ["Sn", "2d", "1/3", "2/3", 0.8355], ["O", "3e", 0.5, 0, 0], ["O", "6i", 0.1703, 0.8297, 0.6724]]}}, "values": {"formation_energy_eV_per_atom": -2.317, "energy_above_hull_meV_per_atom": 42, "cohesive_energy_eV_per_atom": 5.02, "band_gap_eV": 0.0, "states_at_fermi_level_per_eV_per_atom": 0.44, "unenhanced_sommerfeld_coefficient_mJ_per_K2_per_mol_of_atoms": 1.03, "density_g_per_cm3": 6.91, "volume_Å3_per_atom": 14.55, "magnetic_order": "ferromagnetic", "kind_of_order_is_decided_in_this_method": false, "net_moment_μB_per_formula_unit": 1.0, "formation_energy_with_spin_orbit_eV_per_atom": -2.313, "band_gap_with_spin_orbit_eV": 0.0, "states_at_fermi_level_with_spin_orbit_per_eV_per_atom": 0.44, "dimensions_of_bonding": 3, "is_polar": false, "nearest_neighbours_Å": {"Sn–O": 2.05, "In–O": 2.14, "Ba–O": 2.94}, "neighbours": {"Ba1": "12 O (6 at 2.94 and 6 at 2.95 Å) [BaO₁₂ cuboctahedron]", "Ba2": "12 O (3 at 2.94, 6 at 2.95 and 3 at 2.98 Å) [BaO₁₂ cuboctahedron]", "In": "6 O at 2.14 Å [InO₆ octahedron]", "Sn": "6 O (3 at 2.05 and 3 at 2.07 Å) [SnO₆ octahedron]", "O1": "2 Sn at 2.07 Å (180° apart) and 4 Ba (2 at 2.95 and 2 at 2.98 Å)", "O2": "1 Sn at 2.05 Å, 1 In at 2.14 Å (Sn–O–In 180°) and 4 Ba (2 at 2.94 and 2 at 2.95 Å)"}, "shortest_distances_of_other_pairs_Å": {"Ba–In": 3.6, "Ba–Sn": 3.6}, "lowest_mixture_of_other_formulas": [{"formula": "Ba4Sn3O10", "space_group": "I4/mmm", "share_of_atoms": 0.567, "formation_energy_eV_per_atom": -2.526, "structure_is_by_analogy": true}, {"formula": "In2O3", "space_group": "Ia-3", "share_of_atoms": 0.167, "formation_energy_eV_per_atom": -1.851, "structure_is_from": "the Materials Project"}, {"formula": "BaSnO3", "space_group": "Pm-3m", "share_of_atoms": 0.167, "formation_energy_eV_per_atom": -2.463, "structure_is_from": "the Materials Project"}, {"formula": "BaO2", "space_group": "I4/mmm", "share_of_atoms": 0.1, "formation_energy_eV_per_atom": -2.087, "structure_is_from": "the Materials Project"}], "energy_above_that_mixture_meV_per_atom": 42}, "notes_on_the_results": {"notes": ["Through its 12 O, Ba1 shares faces with 6 Ba, 2 In and 6 Sn, and corners with 12 Ba. Through its 12 O, Ba2 shares faces with 6 Ba, 3 In and 5 Sn, and corners with 12 Ba. Through its 6 O, In shares faces with 8 Ba, and corners with 6 Sn. Through its 6 O, Sn shares faces with 8 Ba, and corners with 3 In and 3 Sn (Sn–O–Sn 180°).", "The formation energy is relative to bcc Ba, tetragonal In, grey Sn and O₂ molecules.", "The magnetic order is undecided, since a rougher run with opposed spins, which are slight within the atomic spheres, ended near or below parallel spins and wasn't followed up.", "Its Fermi level lies about 0.2 eV below a gap of about 2.1 eV, with 1 hole between them for every 15 atoms. The crystal's carriers and moments are those of holes in its anions' p bands. A functional without exact exchange spreads such holes too far, and so can a hybrid on the same symmetric structure. A real crystal would probably trap them, on single anions or in bonds between two, and not be a magnetic metal."]}, "run_times": {"relaxation_and_ground_state": ["The learned potential PET-MAD, first guess at the structure, which DFT may not use (15 atoms): 13 s on 4 vCPUs (AMD EPYC).", "r²SCAN single point, 5 runs (15 atoms): from 12 s (144 k-points, light settings) to 29 s (144 k-points, spin-polarised, light settings) on 4 vCPUs (AMD EPYC), summing to 94 s.", "r²SCAN single point, 7 runs: from 9 s (15 atoms, 525 k-points) to 18 s (30 atoms, 72 k-points, spin-polarised, light settings) on 16 vCPUs (AMD EPYC), summing to 96 s.", "r²SCAN relaxation, 3 runs (15 atoms, 6 steps): from 13 s (240 k-points) to 19 s (525 k-points) on 16 vCPUs (AMD EPYC), summing to 48 s.", "r²SCAN single point with band energies, 4 runs (15 atoms, 525 k-points, spin-polarised): from 13 s (bands at 6 k-points) to 28 s (bands at 117 k-points) on 16 vCPUs (AMD EPYC), summing to 74 s.", "r²SCAN single point with density of states (15 atoms, 100 k-points, 800-point k-mesh for the density of states, spin-polarised): 18 s on 16 vCPUs (AMD EPYC).", "r²SCAN+SOC single point with density of states (15 atoms, 100 k-points, 800-point k-mesh for the density of states): 22 s on 16 vCPUs (AMD EPYC).", "Together these used 76 vCPU-minutes."]}}